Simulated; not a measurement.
{"formula": "Mg3(AsO4)2·8H2O", "space_group": "C2/m", "property": "relaxed structure and formation energy", "method": {"name": "r²SCAN+rVV10", "program": "dft", "known_error": "On layered crystals in our tests, it missed measured formation enthalpies by 0.08 eV per atom and volumes by 1.9% on average. Its competing phases and elements may have used any of our builds. Put on one zero, their energies agreed within 0.13 meV per atom in nine of ten, but about one magnetic run in fifty ended in another state."}, "notes": ["A learned potential took the relaxation's first steps, and DFT finished it. No distortion of lower symmetry was looked for, except any that an order of spins or orbitals brings, so the crystal may be unstable against one.", "The hull is built from a list of measured and predicted phases of these elements, in the same method. Most of those were relaxed by a learned potential and then loosely by DFT, which in a few left the potential's cell as it was.", "The formation energy leaves out zero-point energy, which matters with so much hydrogen.", "A label such as Mg1 counts that element's sites, in the structure's order.", "Our list of phases has no other structure of this formula, so none was compared.", "The gap in r²SCAN+rVV10 is typically 20 to 30% too narrow, by our tests."], "values": {"formation_energy_eV_per_atom": -1.518, "energy_above_hull_meV_per_atom": 0, "cohesive_energy_eV_per_atom": 4.07, "band_gap_eV": 5.06, "gap_is_direct": true, "least_direct_gap_eV": 5.06, "density_g_per_cm3": 2.71, "volume_Å3_per_atom": 8.2, "magnetic_order": "none", "dimensions_of_bonding": 2, "is_polar": false, "nearest_neighbours_Å": {"H–O": 0.98, "As–O": 1.68, "Mg–O": 2.02}, "neighbours": {"Mg1 and Mg2": "6 O at 2.02 to 2.12 Å [MgO₆ octahedron, angles 84 to 93°]", "H1 and H2": "1 O at 0.98 Å, facing 1 O at 1.84 to 1.85 Å (O–H···O 158 to 166°)", "H3 and H4": "1 O at 0.99 Å, facing 1 O at 1.70 to 1.74 Å (O–H···O 158 to 166°)", "As": "4 O (1 at 1.68, 2 at 1.69 and 1 at 1.71 Å) [AsO₄ tetrahedron, angles 107 to 116°]", "O1": "2 H at 1.70 Å (bonded to other atoms), 1 As at 1.71 Å and 1 Mg at 2.02 Å", "O2": "1 As at 1.68 Å and 2 Mg at 2.06 Å", "O3 and O4": "2 H at 0.98 to 0.99 Å (105 to 108° apart) and 1 Mg at 2.07 to 2.12 Å", "O5": "1 As at 1.69 Å and 1 Mg at 2.10 Å"}, "shortest_distances_of_other_pairs_Å": {"Mg–Mg": 3.05}, "lowest_mixture_of_other_formulas": [{"formula": "Mg5(HAsO4)2(AsO4)2·10H2O", "space_group": "P-1", "share_of_atoms": 0.513, "formation_energy_eV_per_atom": -1.566, "structure_is_from": "the Materials Project"}, {"formula": "Mg2(AsO4)(OH)·3H2O", "space_group": "P2_1/c", "share_of_atoms": 0.324, "formation_energy_eV_per_atom": -1.644, "structure_is_by_analogy": true}, {"formula": "H2O", "space_group": "R-3", "share_of_atoms": 0.162, "formation_energy_eV_per_atom": -1.067, "structure_is_from": "the Materials Project"}], "energy_above_that_mixture_meV_per_atom": -7}, "measured": ["Measured: density 2.57 g/cm³ (hoernesite, X-ray cell).", "Measured: density 2.609 g/cm³ (hoernesite, artificial).", "Measured: density 2.57 g/cm³ (hoernesite, natural, Fiano)."], "structure": {"cell": {"a": 10.208, "b": 13.061, "c": 4.712, "beta": 105.15}, "sites": [["Mg", "2a", 0, 0, 0], ["Mg", "4g", 0, 0.3831, 0], ["H", "8j", 0.0364, 0.2127, 0.2832], ["H", "8j", 0.1257, 0.2966, 0.489], ["H", "8j", 0.1228, 0.0817, 0.6418], ["H", "8j", 0.1872, 0.1308, 0.9525], ["As", "4i", 0.3158, 0, 0.3758], ["O", "4i", 0.149, 0, 0.3802], ["O", "4i", 0.4079, 0, 0.7285], ["O", "8j", 0.0976, 0.2704, 0.2863], ["O", "8j", 0.0987, 0.1142, 0.812], ["O", "8j", 0.1577, 0.3902, 0.7909]], "relaxed_in": "r²SCAN+rVV10", "before_relaxation": {"source": "a guess, made by putting other elements into another crystal's structure, and relaxing or resizing it with learned potentials", "space_group": "C2/m", "cell": {"a": 10.327, "b": 13.469, "c": 4.76, "beta": 105.28}, "sites": [["Mg", "2a", 0, 0, 0], ["Mg", "4g", 0, 0.3874, 0], ["H", "8j", 0.0358, 0.2182, 0.2813], ["H", "8j", 0.1198, 0.3012, 0.4849], ["H", "8j", 0.1211, 0.0798, 0.6425], ["H", "8j", 0.1873, 0.1248, 0.9505], ["As", "4i", 0.3151, 0, 0.3767], ["O", "4i", 0.1496, 0, 0.379], ["O", "4i", 0.407, 0, 0.7277], ["O", "8j", 0.0925, 0.276, 0.2843], ["O", "8j", 0.0988, 0.1112, 0.8123], ["O", "8j", 0.1575, 0.3939, 0.7897]]}}, "notes_on_the_results": {"notes": ["Through its 6 O, Mg1 shares corners with 2 As. Through its 6 O, Mg2 shares an edge with 1 Mg, and corners with 4 As. Through its 4 O, As shares corners with 5 Mg.", "The strongest bonds, judged by their lengths, form layers, and the shortest contact between those is H–O at 1.85 Å. Between atoms other than H it is O–O at 2.81 Å.", "The formation energy is relative to hcp Mg, H₂ molecules, grey As and O₂ molecules.", "The relaxed crystal is itself among the listed phases, one built by analogy with a form of Mg₃H₁₆P₂O₁₆.", "No moments survive from a start with parallel spins.", "The band gap is direct, at Γ."]}, "run_times": {"relaxation_and_ground_state": ["The learned potential PET-MAD, first guess at the structure, which DFT may not use (37 atoms): 19 s on 4 vCPUs (AMD EPYC).", "r²SCAN+rVV10 single point (37 atoms, 36 k-points, spin-polarised): 7 s on 16 vCPUs (Intel Xeon).", "r²SCAN+rVV10 relaxation, 2 runs (37 atoms): 9 s (36 k-points, 8 steps) and 22 s (144 k-points, 2 steps) on 16 vCPUs (Intel Xeon).", "r²SCAN+rVV10 single point with band energies, 2 runs (37 atoms, 36 k-points): 6 s (bands at 5 k-points) and 13 s (bands at 91 k-points) on 16 vCPUs (Intel Xeon).", "Together these used 16 vCPU-minutes."]}}